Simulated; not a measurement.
{"formula": "V5Mo4Au", "space_group": "P4/mmm", "property": "plasma frequency and Fermi velocity", "method": {"name": "r²SCAN", "program": "The DFT code and BoltzTraP2 26.3.1", "known_error": "In our tests on 28 metals, its plasma frequencies missed the measured ones by 13% in the median and were mostly too high, most of all in the magnets Fe and FeSn, at 1.7 and 2.6 times the measured."}, "notes": ["BoltzTraP2 interpolated the bands from 891 irreducible k-points. The sums over the Fermi surface are at 300 K, without spin–orbit coupling. The plasma frequency is Drude's, unscreened. All electrons are taken to have one mean free path λ, which isn't calculated. Correlations that make electrons heavier are left out.", "These are the figures of the magnetic order that is given, and can change much with that order.", "The remaining notes are on the crystal's structure and ground state.", "r²SCAN can give a metal moments that are too large, or that the real one lacks, and can choose the wrong order."], "caution": "The crystal's structure or ground state is in some doubt; see the notes after the results.", "values": {"plasma_frequency_eV": 4.47, "rms_fermi_velocity_1e5_m_per_s": 4.26, "resistivity_times_mean_free_path_1e-16_ohm_m2": 11.8, "lowest_plasma_frequency_eV": 3.38, "highest_plasma_frequency_eV": 4.92, "resistivity_times_mean_free_path_along_best_axis_1e-16_ohm_m2": 9.69, "resistivity_times_mean_free_path_along_worst_axis_1e-16_ohm_m2": 21.2, "spin_polarisation_of_current_percent": -13}, "structure": {"cell": {"a": 3.09, "c": 15.328}, "sites": [["V", "1a", 0, 0, 0], ["V", "2g", 0, 0, 0.1978], ["V", "2g", 0, 0, 0.3889], ["Mo", "2h", 0.5, 0.5, 0.099], ["Mo", "2h", 0.5, 0.5, 0.2978], ["Au", "1d", 0.5, 0.5, 0.5]], "relaxed_in": "r²SCAN", "starting_structure": "a calculated one from the Alexandria database"}, "ground_state": {"method": "r²SCAN", "program": "dft", "energy_above_hull_meV_per_atom": 34, "magnetic_order": "ferromagnetic", "kind_of_order_is_decided_in_this_method": false}, "notes_on_the_results": {"notes": ["The plasma frequency is 4.92 eV in the ab plane and 3.38 along c, with a root mean square of 4.47.", "The resistivity times λ is 9.69 × 10⁻¹⁶ Ω m² in the ab plane and 21.2 along c, with a harmonic mean of 11.8.", "The mean plasma frequency is 2.95 eV for the majority spin and 3.36 eV for the minority spin, which add in squares. In these sums the two spins have 0.37 and 0.25 states per eV and atom, with root-mean-square velocities of 3.65 and 5.02 × 10⁵ m/s. With one relaxation time, the current's spin polarisation is 13%, in favour of the minority spin.", "The remaining notes are on the crystal's structure and ground state.", "The magnetic order is undecided, since the lowest states are too close to rank with confidence."]}, "run_times": {"this_property": ["r²SCAN single point with band energies, 8 runs (10 atoms, 576 k-points, spin-polarised): from 17 s (bands at 63 k-points) to 41 s (bands at 320 k-points) on 16 vCPUs (AMD EPYC), summing to 3.8 min.", "BoltzTraP2, band interpolation and Boltzmann transport, 4 runs (10 atoms, 25 bands): from 9 s (63 irreducible k-points) to 17 s (891 irreducible k-points) on 4 vCPUs, summing to 49 s.", "Together these used 64 vCPU-minutes."]}}